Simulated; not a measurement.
{"formula": "Ga2SnI8", "space_group": "C2/m", "property": "relaxed structure and formation energy", "method": {"name": "r²SCAN+rVV10", "program": "our DFT code", "known_error": "On crystals of molecules or chains in our tests, it missed measured formation enthalpies by 0.07 eV per atom and volumes by 3% on average. Its competing phases and elements may have used any of our builds. Put on one zero, their energies agreed within 0.13 meV per atom in nine of ten, but about one magnetic run in fifty ended in another state."}, "notes": ["A learned potential took the relaxation's first steps, and DFT finished it. No distortion of lower symmetry was looked for, except any that an order of spins or orbitals brings, so the crystal may be unstable against one.", "The values with spin–orbit coupling rest on a further run, with no atom moved. All the others leave it out. In our tests on six compounds, our DFT code and VASP differed by 0.01 eV per atom on average in the coupling's effect on the formation energy.", "The hull is built from a list of measured and predicted phases of these elements, in the same method. Most of those were relaxed by a learned potential and then loosely by DFT, which in a few left the potential's cell as it was.", "A label such as I1 counts that element's sites, in the structure's order.", "The gap of a halide in r²SCAN+rVV10 is typically 25 to 35% too narrow, by our tests."], "values": {"formation_energy_eV_per_atom": -0.528, "energy_above_hull_meV_per_atom": 17, "cohesive_energy_eV_per_atom": 2.45, "band_gap_eV": 2.02, "gap_is_direct": false, "least_direct_gap_eV": 2.28, "density_g_per_cm3": 4.42, "volume_Å3_per_atom": 43.53, "magnetic_order": "none", "formation_energy_with_spin_orbit_eV_per_atom": -0.514, "band_gap_with_spin_orbit_eV": 1.95, "least_direct_gap_with_spin_orbit_eV": 2.19, "dimensions_of_bonding": 1, "is_polar": false, "nearest_neighbours_Å": {"Ga–I": 2.52, "Sn–I": 3.16}, "neighbours": {"Ga": "4 I (1 at 2.52, 1 at 2.58 and 2 at 2.59 Å) [GaI₄ tetrahedron, angles 106 to 113°]", "Sn": "6 I at 3.16 Å [SnI₆ octahedron, angles 82 to 98°]", "I1": "1 Ga at 2.58 Å and 1 Sn at 3.16 Å (Ga–I–Sn 123°)", "I2": "1 Ga at 2.52 Å", "I3": "1 Ga at 2.59 Å and 1 Sn at 3.16 Å (Ga–I–Sn 84°)"}, "shortest_distances_of_other_pairs_Å": {"Ga–Sn": 3.88}, "lowest_mixture_of_other_formulas": [{"formula": "GaI3", "space_group": "P2_1/c", "share_of_atoms": 0.727, "formation_energy_eV_per_atom": -0.543, "structure_is_from": "the Materials Project"}, {"formula": "SnI2", "space_group": "P3m1", "share_of_atoms": 0.273, "formation_energy_eV_per_atom": -0.523, "structure_is_by_analogy": true}], "energy_above_that_mixture_meV_per_atom": 9}, "structure": {"cell": {"a": 13.691, "b": 10.055, "c": 7.015, "beta": 97.37}, "sites": [["Ga", "4i", 0.2006, 0, 0.6554], ["Sn", "2a", 0, 0, 0], ["I", "4i", 0.198, 0, 0.2869], ["I", "4i", 0.3796, 0, 0.7958], ["I", "8j", 0.1057, 0.2061, 0.7546]], "relaxed_in": "r²SCAN+rVV10", "before_relaxation": {"source": "a calculated one from the Open Quantum Materials Database", "space_group": "C2/m", "cell": {"a": 13.778, "b": 11.512, "c": 7.186, "beta": 97.48}, "sites": [["Ga", "4i", 0.2038, 0, 0.658], ["Sn", "2a", 0, 0, 0], ["I", "4i", 0.2009, 0, 0.2936], ["I", "4i", 0.3821, 0, 0.8016], ["I", "8j", 0.1092, 0.182, 0.7609]]}}, "notes_on_the_results": {"notes": ["Through its 4 I, Ga shares an edge with 1 Sn, and a corner with 1 Sn. Through its 6 I, Sn shares edges with 2 Ga, and corners with 2 Ga.", "The strongest bonds, judged by their lengths, form chains, and the shortest contact between those is I–I at 4.03 Å.", "The formation energy is relative to α-Ga, grey Sn and solid I₂.", "The crystal lies 17 meV per atom above another structure of this formula, one from Alexandria in space group C2/c. That structure has a formation energy of −0.545 eV per atom and 41.4 Å³ per atom, and is listed with 22 atoms in its primitive cell. On its own mesh of k-points, that structure's gap is 2.0 eV in r²SCAN+rVV10.", "No moments survive from a start with parallel spins.", "The band gap is indirect, from a point near k = (0.88, 0.11, −0.23) to a point near k = (0.08, 0.06, −0.33). The least direct gap lies at the zone-boundary point k = (0.5, 0.5, −0.5). Here k is in the reciprocal axes of the conventional cell."]}, "run_times": {"relaxation_and_ground_state": ["The learned potential PET-MAD, first guess at the structure, which DFT may not use (11 atoms): 12 s on 4 vCPUs (AMD EPYC).", "Our DFT code, r²SCAN+rVV10 single point, 2 runs (11 atoms): 7 s (12 k-points) and 32 s (24 k-points, spin-polarised) on 4 vCPUs.", "Our DFT code, r²SCAN+rVV10 relaxation, 3 runs (11 atoms): from 9 s (24 k-points, 2 steps) to 15 s (24 k-points, 9 steps) on 16 vCPUs (Intel Xeon), summing to 38 s.", "Our DFT code, r²SCAN+rVV10 single point with band energies, 3 runs (11 atoms, 24 k-points): from 11 s (bands at 45 k-points) to 18 s (bands at 66 k-points) on 16 vCPUs (Intel Xeon), summing to 46 s.", "Our DFT code, r²SCAN+rVV10+SOC single point with band energies (11 atoms, 12 k-points, bands at 11 k-points): 28 s on 16 vCPUs (Intel Xeon).", "Together these used 33 vCPU-minutes."]}}